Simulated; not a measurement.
{"formula": "Fr2NpBr6", "space_group": "Fm-3m", "property": "effective masses", "method": {"name": "r²SCAN+rVV10 without spin–orbit coupling or phonons, as the bare bands' conductivity masses, averaged over each edge's carriers at 300 K", "program": "The DFT code and BoltzTraP2 26.3.1"}, "notes": ["The distance to the next band is the least at one k-point, among the states within 0.1 eV of the edge.", "The masses are averaged over magnetic domains.", "The moments are held in their order, which a real crystal may have lost at 300 K. Another order, even of nearly the same energy, can halve or double a heavy mass.", "In reality an actinide's 5f bands are much changed by spin–orbit coupling and by correlation, which are left out, so the figures for any edge that is made of them are only a rough guide.", "The remaining notes are on the crystal's structure and ground state.", "Nearly all the compounds of Fr from which the hull is built are copies of like elements' compounds, so a missing competing phase is likelier than usual.", "A partly filled 5f shell has several states in r²SCAN, and a calculation can end in one that is up to 0.1 eV per atom above the lowest, with another gap and another ranking of the magnetic orders.", "The ground state's moments on neptunium are the spins alone, without the orbital moments that spin–orbit coupling brings. The real moments on neptunium, and their order, may be quite different, or they may vanish.", "r²SCAN puts the filled 5f levels of neptunium too high and the empty ones too low, so the real gap may be much wider than r²SCAN's, as it was by 1.5 to 2 eV in our tests of three dioxides.", "With spin–orbit coupling a gap in r²SCAN+rVV10 is usually too narrow, so it needn't be nearer the real one than the gap without.", "r²SCAN+rVV10 can choose the wrong magnetic order, or give one to a crystal that really has none."], "caution": "Some of these results are doubtful; see the notes after them.", "structure": {"cell": {"a": 11.07}, "sites": [["Fr", "8c", 0.25, 0.25, 0.25], ["Np", "4a", 0, 0, 0], ["Br", "24e", 0.2494, 0, 0]], "relaxed_in": "r²SCAN+rVV10", "starting_structure": "a guess, made by putting other elements into another crystal's structure, with its cell estimated from like compounds, by learned potentials and a fit to DFT's volumes"}, "values": {"electron_mass_mₑ": 8.3, "electron_density_of_states_mass_mₑ": 11, "effective_density_of_conduction_states_at_300_K_per_cm3": 9.8e+20, "distance_to_the_next_conduction_band_of_its_spin_eV": 0.0, "hole_mass_mₑ": 17, "hole_density_of_states_mass_mₑ": 13, "effective_density_of_valence_states_at_300_K_per_cm3": 1.2e+21, "distance_to_the_next_valence_band_of_its_spin_eV": 0.0}, "ground_state": {"method": "r²SCAN+rVV10", "program": "dft", "energy_above_hull_meV_per_atom": 0, "magnetic_order": "antiferromagnetic"}, "notes_on_the_results": {"notes": ["HSE06 puts a band edge in another valley, so the masses may differ from these.", "The gap of these bands, 1.74 eV, is well under HSE06's, 3.26, so their edges may be other states than the real ones, or have other shapes.", "The magnetic cell is twice as large as the crystal's primitive cell. That folds the bands, so the next band can be the same one, brought from another wavevector.", "The remaining notes are on the crystal's structure and ground state.", "The spins lie 7.8 Å or more apart and hardly couple, so they would be paramagnetic at all but the lowest temperatures."], "on_the_method": {"known_error": "We have no test on magnets or on bands as narrow as its electrons' and holes', whose masses depend strongly on the functional, and whose real carriers often hop as small polarons."}}, "run_times": {"this_property": ["r²SCAN+rVV10 single point with band energies, 5 runs (18 atoms, 64 k-points, spin-polarised): from 40 s (bands at 18 k-points) to 7.2 min (bands at 320 k-points) on 16 vCPUs (Intel Xeon), summing to 16 min.", "BoltzTraP2, band interpolation and Boltzmann transport (18 atoms, 14 bands, 186 irreducible k-points): 5 s on 4 vCPUs (Intel Xeon).", "Together these used 4.2 vCPU-hours."]}}